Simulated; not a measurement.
{"title": "The binding of Mo–N pairs in Al", "host": {"structure": "face-centred cubic", "space_group": "Fm-3m (225)", "sites_in_the_supercell": 108, "its_shortest_side_Å": 12.0}, "method": "Plane-wave PAW DFT in VASP 6.6.1, at 0 K and with no zero-point energy, in one periodic supercell of the ideal crystal. The learned potential PET-MAD proposed starts, and r²SCAN relaxed them. PBEsol and RPBE are single points on those structures, scaled to each one's own volume, and might themselves prefer others. r²SCAN is corrected to a denser k-mesh, on which the other two ran self-consistently. All three share r²SCAN's correction for elastic images. Relaxations were at a fixed lattice, at 420 eV on a 2×2×2 shifted mesh. The pairs' began shaken, and any symmetry that they nearly ended with was then made exact. The guests' values are from final single points at 500 eV, on a 4×4×4 shifted mesh in r²SCAN, with Gaussian smearing of 0.2 eV extrapolated to none. The denser mesh is 6×6×6 shifted, with r²SCAN's density held, so VASP warns of its stress and forces, which aren't used. For the binding at 2.12, 3.50 and 4.29 Å, the pair and its lone guests were relaxed further, on forces corrected to those final settings, wherever that lowered them. The potential relaxed 35 placings of the pair, and r²SCAN 3 of those: the nearest few, and the potential's lowest. So a lower form, or a bound one further apart, can have been missed. Sites are compared without the correction for images, with a replaced atom going to the bulk. Alone, Mo was first relaxed without spin, and then given a starting moment in the final point. No lone moment over 0.15 μB lasted, and the pairs ran without spin. A run with spin began with a few cycles of PBEsol+U, which aren't meant to converge, so that its moments started full. No value has a U.", "definitions": "A binding energy is the total energy of the two lone guests' cells, less that of the pair's cell and the perfect one, so it's positive where they attract. It's corrected for each cell's elastic energy with its periodic images, by point dipoles in an anisotropic continuum, from r²SCAN's stresses and stiffness in all three methods. Each guest is on the site that r²SCAN found lowest for it alone, of those listed as tried, and may shift in a pair. Only the lowest place of each sort is given, and another, such as a second kind of void, can lie within 0.03 eV. The host lacks only the atoms that the guests replace. No further vacancy, antisite or third guest takes part, and nothing precipitates, though any of those may lie far lower. Spins are collinear, with no spin–orbit coupling. A relaxation volume is that by which the free crystal would swell, and a moment is that in the atom's own sphere. A guest's neighbours are the host's atoms up to 0.35 Å beyond its nearest. A lone guest's offset of under 0.1 Å from its site may only be left from a shaken start.", "lab_check": "Pairs of a substitutional and an interstitial guest missed our mark against measurements. For O with Ti, V and Ta in Nb, r²SCAN binds too weakly by 0.19, 0.14 and 0.24 eV (27, 25 and 80%), so its mean error is 37% of their mean binding, where the mark was 30%. The signs and the order are right. Those measurements (Lauf and Altstetter, Acta Metall. 27, 1979) rest on a model of trapping in alloys of a few per cent. No other host, and no interstitial but O, was checked.", "known_errors": "The cell's size is probably the largest error. Going from 108 to 256 atoms moved r²SCAN's binding energy of the closest pair by 0.004 eV (2%) for Al–Al in Cu and 0.005 (10%) for Cu–Cu in Al, but by 0.08 (48%) for Ti–O in Al, whose greatest fell by 0.06 (60%). So one of under about 0.1 eV may be the cell's, even where the methods agree. Relaxing at the coarser settings can leave 0.02 eV, which is 20% of a weak binding of 0.1 eV. In five cases, denser meshes moved r²SCAN's by up to 0.024 eV (at most 14% of a case's largest), and the other two methods', with the shared correction, by up to 0.04 (at most 42%). In two, a higher cutoff with harder datasets moved them by up to 0.008 eV (5%). Those tests moved a lone guest's relaxation volume by up to 1.3 Å³ (20%). A harder search with the same potential, from another seed, found no lower pair in 6 of 6 cases. All these tests were in Al or Cu, but for one of the self-consistent mesh in Mo. Halving the smearing moves a binding energy by 0.005 eV on average (5% of a weak one), and by up to 0.025. No second code has repeated these values.", "host's_volume_per_atom_Å³": {"r²SCAN": 15.85, "PBEsol": 16.19, "RPBE": 16.76}, "lone_guests_in_r²SCAN": {"Mo": {"site": "in place of Al", "neighbours_Å": "12 Al at 2.76", "off_its_site_Å": 0.0, "Bader_charge": -2.17, "moment_μB": 0.0, "relaxation_volume_Å³": -3.2, "principal_elastic_dipoles_eV": [-1.9, -1.9, -1.9]}, "N": {"site": "between the sites", "other_sites_tried_eV_above_it": {"started in a vacancy of Al, but a host atom then left its own site": 0.78}, "neighbours_Å": "4 Al at 1.85", "Bader_charge": -2.47, "relaxation_volume_Å³": 11.1, "principal_elastic_dipoles_eV": [6.5, 6.5, 6.5]}}, "pairs": [{"distance_Å": 2.12, "binding_energy_eV": {"r²SCAN": -0.834, "PBEsol": -0.73, "RPBE": -0.738}, "of_which_the_corrections_eV": {"for_images": -0.004, "r²SCAN's_to_the_densest_mesh": 0.116}, "r²SCAN": {"shared_neighbours": 0, "host's_largest_move_Å": 0.15, "Mo": {"neighbours_Å": "3 Al at 2.68, 6 Al at 2.78", "off_its_site_Å": 0.17, "Bader_charge": -1.48}, "N": {"neighbours_Å": "3 Al at 1.82", "Bader_charge": -2.24}}}, {"distance_Å": 3.5, "binding_energy_eV": {"r²SCAN": -0.124, "PBEsol": -0.112, "RPBE": -0.115}, "of_which_the_corrections_eV": {"for_images": -0.006, "r²SCAN's_to_the_densest_mesh": 0.09}, "r²SCAN": {"shared_neighbours": 2, "host's_largest_move_Å": 0.19, "Mo": {"neighbours_Å": "2 Al at 2.72, 1 Al at 2.74, 2 Al at 2.75, 2 Al at 2.77, 2 Al at 2.79, 2 Al at 2.80, 1 Al at 2.81", "off_its_site_Å": 0.09, "Bader_charge": -2.19}, "N": {"neighbours_Å": "1 Al at 1.83, 1 Al at 1.84, 2 Al at 1.86", "Bader_charge": -2.46}}}, {"distance_Å": 4.29, "binding_energy_eV": {"r²SCAN": 0.112, "PBEsol": 0.106, "RPBE": 0.097}, "of_which_the_corrections_eV": {"for_images": -0.006, "r²SCAN's_to_the_densest_mesh": 0.099}, "r²SCAN": {"shared_neighbours": 1, "host's_largest_move_Å": 0.16, "Mo": {"neighbours_Å": "1 Al at 2.69, 9 Al at 2.77, 2 Al at 2.78", "off_its_site_Å": 0.01, "Bader_charge": -2.16}, "N": {"neighbours_Å": "3 Al at 1.85, 1 Al at 1.86", "Bader_charge": -2.47}}}], "greatest_binding_energy_of_these_eV": {"r²SCAN": 0.112, "PBEsol": 0.106, "RPBE": 0.097}, "the_methods'_agreement": {"the_closest_form": "repels in r²SCAN, PBEsol and RPBE", "each_method's_lowest_form": "attracts in r²SCAN, PBEsol and RPBE", "methods_that_prefer_another_form_than_r²SCAN's_by_over_0.02_eV": "none"}, "pairing_constant": {"about": "The number of pairs over the product of the lone guests' numbers, all three counted per host atom, in a dilute solution at equilibrium. It's summed over the listed forms that bind, each by its number of orientations, and has no vibrational or magnetic entropy, so it's good only to an order of magnitude at best. It's less sure where a lone guest rattles on its site, as F does in Cu, whose 24 orientations could as well count as one. The guests may not move fast enough to reach it.", "log10_at_100_°C": {"r²SCAN": 2.6, "PBEsol": 2.5, "RPBE": 2.4}, "log10_at_400_°C": {"r²SCAN": 1.9, "PBEsol": 1.9, "RPBE": 1.8}}, "atoms_near_r²SCAN's_lowest_pair_Å": "Mo 0.00 0.00 0.00; N -2.95 -1.01 -2.95; Al -1.90 -2.06 -4.05; Al -4.05 -2.06 -1.90; Al -1.90 0.10 -1.90; Al -4.03 0.04 -4.03; Al 1.96 1.95 0.01; Al 0.01 1.95 1.96; Al -1.94 -1.97 0.04; Al 0.04 -1.97 -1.94; Al 1.96 0.00 1.96; Al 1.96 -1.96 0.01; Al 0.01 -1.96 1.96; Al -1.95 0.00 1.97; Al 1.97 0.00 -1.95; Al -1.95 1.97 0.03; Al 0.03 1.97 -1.95; Al -1.96 -4.01 -1.96; Al -1.96 2.01 -3.98; Al -3.98 2.01 -1.96; Al -4.03 0.01 0.05; Al 0.05 0.01 -4.03; Al -3.98 -4.02 -3.98; Al -1.98 0.00 -6.01; Al -6.01 0.00 -1.98; Al -3.99 -2.01 -6.01; Al -6.01 -2.01 -3.99", "doubts": ["Some of these results are doubtful; see the notes after them."], "notes_on_the_results": {"doubts": ["r²SCAN's binding energy is still +0.11 eV in the farthest form, so further shells, and the guests' periodic images, may matter too.", "At 3.50 and 4.29 Å, the correction to the densest mesh is over half the size of r²SCAN's binding energy, and a denser one could change it again. The methods share that mesh, so their agreement doesn't test it."]}, "run_times": ["a reference's energy against its size, by r²SCAN in VASP (1 atoms): 53 s on 32 vCPUs (AMD EPYC).", "a reference's energy against its size, by PBEsol in VASP (1 atoms): 31 s on 32 vCPUs (AMD EPYC).", "a reference's energy against its size, by RPBE in VASP (1 atoms): 35 s on 32 vCPUs (AMD EPYC).", "a relaxation by r²SCAN at the quick settings, in VASP, 16 runs (108 to 109 atoms): 159 to 1,739 s each on 32 vCPUs (AMD EPYC, Intel Xeon).", "the strained host, for its stiffness, by r²SCAN in VASP, 6 runs (1 atoms): 191 to 357 s each on 32 vCPUs (AMD EPYC).", "tests of the perfect cell for a distortion and a moment, by r²SCAN in VASP (108 atoms): 1,274 s on 32 vCPUs (AMD EPYC).", "a single point by r²SCAN at the final settings, and on a denser mesh with its density held, in VASP, 12 runs (108 to 109 atoms): 887 to 5,496 s each on 32 vCPUs (AMD EPYC, Intel Xeon).", "a search with the learned potential PET-MAD, 6 runs: 35 to 232 s each on 8 vCPUs (AMD EPYC, Intel Xeon).", "a single point by PBEsol at the final settings, in VASP, 8 runs (108 to 109 atoms): 220 to 2,974 s each on 32 vCPUs (AMD EPYC, Intel Xeon).", "a single point by RPBE at the final settings, in VASP, 8 runs (108 to 109 atoms): 316 to 2,592 s each on 32 vCPUs (AMD EPYC, Intel Xeon)."]}